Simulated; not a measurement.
{"formula": "Sr5Zn3", "space_group": "I4/mcm", "property": "magnetic moments under pressure", "method": {"name": "r²SCAN, from cells of slightly less and more volume with the shape and atoms relaxed, at 0 K", "program": "dft", "known_error": "In our tests of r²SCAN on three strongly magnetic metals, the net moment's fall with pressure was within 12% of the measured one in two of them, but three times too small in YFe₂, and in 29 crystals whose d ln m/d ln V was 1 or more, another meta-GGA found no magnetic order in half, and typically differed by a factor of two in the rest."}, "notes": ["The remaining notes are on the crystal's structure and ground state.", "r²SCAN can give a metal moments that are too large, or that the real one lacks, and can choose the wrong order."], "values": {"log_moment_slope_with_log_volume": 0.1, "hydrostatic_bulk_modulus_GPa": 21.6}, "structure": {"cell": {"a": 8.181, "c": 17.209}, "sites": [["Sr", "4c", 0, 0, 0], ["Sr", "16l", 0.177, 0.677, 0.1476], ["Zn", "4a", 0, 0, 0.25], ["Zn", "8h", 0.3936, 0.8936, 0]], "relaxed_in": "r²SCAN", "starting_structure": "a calculated one, made by putting other elements into a structure from the Materials Project or the Crystallography Open Database and relaxing it with the learned potential PET-OMat"}, "ground_state": {"method": "r²SCAN", "program": "dft", "energy_above_hull_meV_per_atom": 14, "magnetic_order": "ferromagnetic"}, "notes_on_the_results": {"notes": ["With 2% less and more volume (steps of 0.02 in ln V), and the shape and atoms relaxed, in the same magnetic order, the pressure changes by +0.45 and −0.42 GPa, which is a bulk modulus of 21.6 GPa. Each 1% of volume changes a by 0.36% and c by 0.29%.", "The integral of the spin density's size, which is 0.22 μB per atom, changes by −0.23% when squeezed and by +0.18% when stretched, so d ln m/d ln V is 0.10. The net moment changes by −0.015 and +0.015 μB per formula unit."]}, "run_times": {"this_property": ["r²SCAN relaxation in a fixed cell, 7 runs (16 atoms, 147 k-points, spin-polarised): from 20 s (1 step) to 1.7 min (2 steps) on 16 vCPUs, summing to 8.4 min."]}}